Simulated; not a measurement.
{"formula": "Y3Au3Bi4", "space_group": "I-43d", "property": "band gap", "method": {"name": "HSE06, without phonons or spin–orbit coupling, but for the values that name the coupling", "program": "dft", "known_error": "In our tests on 56 compounds of Tl, Pb or Bi, HSE06 without spin–orbit coupling missed the measured gap by 0.5 eV on average, and was usually too wide."}, "notes": ["HSE06's band edges were sought on its k-mesh, at points where the ground state's bands lie at or near their edges, and where its own levels pointed to a narrower gap. So a place that symmetry doesn't fix is usually taken from those bands, and is only rough.", "The change that spin–orbit coupling makes to the gap is from HSE06 made self-consistent with it.", "In our tests on 16 gaps under 4 eV, HSE06 with the coupling was 0.2 eV narrower than measured on average, and it can be 1 eV narrower in an ionic crystal.", "Coordinates of k are in the reciprocal axes of the conventional cell."], "caution": "The crystal's structure or ground state is in some doubt; see the notes after the results.", "structure": {"cell": {"a": 10.061}, "sites": [["Y", "12a", 0.375, 0, 0.25], ["Au", "12b", 0.875, 0, 0.25], ["Bi", "16c", 0.0904, 0.0904, 0.0904]], "relaxed_in": "r²SCAN+rVV10", "starting_structure": "a calculated one from the Alexandria database"}, "values": {"band_gap_eV": 0.75, "gap_type": "indirect", "valence_top_at": "near k = (0.28, 0.28, 0)", "conduction_bottom_at": "near k = (0.59, 0, 0)", "least_direct_gap_eV": 0.91, "least_direct_gap_at": "near k = (0.56, 0, 0)", "band_gap_with_spin_orbit_eV": 0.54, "least_direct_gap_with_spin_orbit_eV": 0.68}, "ground_state": {"method": "r²SCAN+rVV10", "program": "dft", "energy_above_hull_meV_per_atom": 0, "band_gap_eV": 0.58, "band_gap_with_spin_orbit_eV": 0.4, "magnetic_order": "none"}, "notes_on_the_results": {"notes": ["At their nearest, the two edges' k-points lie 0.26 Å⁻¹ apart.", "The coupling changes the ground state's gap by at most a third, and on average narrows its direct gaps by under a third of the least one, so the bands are taken not to be inverted by it.", "The remaining notes are on the crystal's structure and ground state.", "The ground state's band edges weren't searched for again with spin–orbit coupling, so its gap with that may be too wide."]}, "run_times": {"this_property": ["HSE06 single point with band energies, 2 runs (20 atoms): 43 s (2×2×2 k-mesh, bands at 3 k-points) and 64 s (3×3×3 k-mesh, bands at 5 k-points) on 16 vCPUs (AMD EPYC).", "HSE06+SOC single point with band energies (20 atoms, 3×3×3 k-mesh, bands at 4 k-points): 5.8 min on 32 vCPUs (AMD EPYC).", "Together these used 3.6 vCPU-hours."]}}